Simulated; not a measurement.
{"material": "amorphous B₀.₇Ca₀.₃O₁.₃₅ on 4H-SiC", "family": "amorphous insulators on GaN and silicon carbide", "design": {"channel": "4H-SiC", "host": "B", "guest": "Ca", "share": 0.3, "nitrogen": 0}, "what": "one cell of amorphous B₀.₇Ca₀.₃O₁.₃₅", "formula": "Ca16B38O73", "method": "Quenched from the melt with the learned potential PET-MAD, which also gave the vibrations, and relaxed with its cell in r²SCAN (our DFT code). The gap with vibrations is from one snapshot, so its difference from the gap at rest is noisy. A gap is at Γ. It passes over one filled level for every 20 anions, and up to as many empty ones that are spread over fewer than ten atoms. The optical permittivity is from r²SCAN in VASP.", "check_against_measurements": {"summary": "Barriers for holes were compared with 18 photoemission values from three groups, mostly of simple oxides on GaN. A change of insulator within one group's values was 0.63 eV off, against 1.03 eV for predicting no change, but among the metal oxides alone it was hardly better than predicting no change. Barriers for electrons failed the same check (1.6 eV off, no better than no change), and oxynitrides, the interface's own dipole and the other properties are unchecked.", "properties": {"barrier for holes": {"bar": "missed, with an error in a change of 0.63 eV, where 0.5 was allowed and predicting no change gives 1.03", "least_change_taken_as_resolved": "0.65 eV"}}, "failed": {"barrier for electrons": "an error in a change of 1.63 eV, against a bar of 0.50 and 1.60 for predicting no change"}}, "known_limit": "Against 12 measured cases on GaN and SiC, ten of this method's conduction edges were within about 0.8 eV, as often high as low. MgO's was about 3 eV too low, and that of an oxide of Al and Ti 1.5 eV too high. So a change in the barrier for electrons between insulators was no better than predicting none.", "caveats": ["By our own rule, a cell is partly crystallised if its cations' strongest Bragg peak is over half a perfect crystal's. Glassy ones have 0.15 to 0.4 of it, and some lie between.", "The hybrid's gaps of these glasses can miss those of real films by about 2 eV either way. Silica's is 9.9 eV against a measured 8.9 (Afanas'ev and Stesmans, 2000), and MgO's barriers on GaN are 2.3 eV for holes and 0.1 for electrons, against a measured 1.2 and 2.8 (Supardan and colleagues, 2019)."], "quench_ps": 14.4, "partly_crystallised": false, "density_g_cm3": 2.045, "optical_permittivity_zz": 2.225, "gap_ev": {"r2scan": 4.91, "hse06": 5.952, "dielectric_dependent_pbe0": 8.648, "dielectric_dependent_pbe0_with_vibrations": 8.446}, "cations": {"B": {"anions_around": 2.816, "median_bond_angstrom": 1.371}, "Ca": {"anions_around": 6.312, "median_bond_angstrom": 2.378}}, "largest_force_left_ev_angstrom": 0.041, "structure_from_learned_potential": {"lattice_angstrom": [[12.555, 0.0, 0.0], [0.0, 12.555, 0.0], [0.0, 0.0, 12.555]], "sites_fractional": [["B", 0.562, 0.9885, 0.5039], ["O", 0.5968, 0.9435, 0.4124], ["O", 0.4992, 0.1271, 0.1427], ["Ca", 0.1749, 0.5167, 0.7563], ["B", 0.003, 0.7044, 0.3424], ["B", 0.2818, 0.2566, 0.1192], ["O", 0.6395, 0.0919, 0.0517], ["B", 0.7161, 0.074, 0.5422], ["O", 0.4403, 0.2545, 0.756], ["O", 0.4998, 0.9446, 0.5804], ["O", 0.9766, 0.0593, 0.3066], ["O", 0.7747, 0.6673, 0.4527], ["B", 0.9176, 0.2931, 0.3599], ["O", 0.7455, 0.0079, 0.6175], ["B", 0.1551, 0.2999, 0.5866], ["O", 0.5662, 0.7555, 0.4259], ["B", 0.3941, 0.5553, 0.5553], ["O", 0.943, 0.227, 0.4504], ["O", 0.0852, 0.6166, 0.644], ["O", 0.7953, 0.6199, 0.8], ["O", 0.3277, 0.4478, 0.3774], ["B", 0.7498, 0.2848, 0.7825], ["Ca", 0.4717, 0.885, 0.8511], ["O", 0.6422, 0.9177, 0.8343], ["O", 0.3196, 0.3453, 0.1439], ["O", 0.1337, 0.3678, 0.6567], ["O", 0.8701, 0.3393, 0.9978], ["O", 0.7276, 0.6003, 0.6184], ["Ca", 0.8836, 0.9141, 0.2273], ["B", 0.1283, 0.8759, 0.1388], ["O", 0.4941, 0.5779, 0.2446], ["O", 0.7977, 0.3249, 0.3597], ["Ca", 0.6268, 0.2327, 0.3783], ["B", 0.0715, 0.1862, 0.9174], ["B", 0.0041, 0.6023, 0.5819], ["O", 0.6609, 0.4019, 0.4626], ["B", 0.8071, 0.7527, 0.3898], ["B", 0.1179, 0.5446, 0.0105], ["O", 0.4262, 0.4392, 0.7258], ["O", 1.0, 0.1229, 0.9379], ["B", 0.5302, 0.0549, 0.0604], ["O", 0.7956, 0.8099, 0.7919], ["O", 0.2665, 0.9231, 0.8461], ["B", 0.9452, 0.457, 0.4498], ["B", 0.5732, 0.6124, 0.1829], ["B", 0.0756, 0.5838, 0.206], ["O", 0.4983, 0.7171, 0.9162], ["O", 0.2263, 0.5561, 0.03], ["B", 0.3877, 0.3518, 0.767], ["O", 0.0408, 0.8484, 0.1774], ["B", 0.8079, 0.6368, 0.5544], ["O", 0.464, 0.0708, 0.7958], ["B", 0.7152, 0.5872, 0.7285], ["O", 0.734, 0.8295, 0.3622], ["O", 0.6774, 0.6074, 0.2272], ["O", 0.241, 0.1696, 0.0896], ["O", 0.8296, 0.8802, 0.0479], ["Ca", 0.5881, 0.4103, 0.6393], ["O", 0.3043, 0.1616, 0.8517], ["B", 0.4911, 0.6589, 0.0043], ["O", 0.4725, 0.9853, 0.0097], ["B", 0.7646, 0.3954, 0.4384], ["O", 0.9494, 0.0732, 0.5525], ["O", 0.4557, 0.7911, 0.6856], ["O", 0.0927, 0.9359, 0.746], ["B", 0.6266, 0.8353, 0.4011], ["B", 0.3905, 0.3696, 0.3874], ["O", 0.3036, 0.5977, 0.8575], ["B", 0.3094, 0.585, 0.9614], ["B", 0.7467, 0.9082, 0.8227], ["O", 0.0752, 0.5248, 0.915], ["O", 0.3487, 0.8397, 0.5355], ["Ca", 0.8241, 0.0563, 0.9939], ["O", 0.4575, 0.2961, 0.3981], ["O", 0.765, 0.2195, 0.8774], ["O", 0.6561, 0.235, 0.1929], ["O", 0.4922, 0.539, 0.5401], ["O", 0.78, 0.1378, 0.4794], ["O", 0.2216, 0.9741, 0.4588], ["O", 0.9338, 0.2418, 0.2585], ["O", 0.9074, 0.656, 0.5905], ["O", 0.17, 0.5641, 0.2504], ["O", 0.6043, 0.0916, 0.5221], ["Ca", 0.2972, 0.0245, 0.0031], ["B", 0.4418, 0.8524, 0.6028], ["O", 0.57, 0.6544, 0.0812], ["Ca", 0.6425, 0.0819, 0.754], ["B", 0.8913, 0.1427, 0.4964], ["Ca", 0.8062, 0.3407, 0.1657], ["O", 0.8144, 0.3717, 0.8137], ["O", 0.8039, 0.5224, 0.1165], ["O", 0.8001, 0.7164, 0.1352], ["Ca", 0.6001, 0.5868, 0.3999], ["Ca", 0.4598, 0.6226, 0.7664], ["O", 0.9913, 0.631, 0.2597], ["O", 0.2154, 0.9037, 0.0981], ["O", 0.0502, 0.5564, 0.0984], ["O", 0.8119, 0.9952, 0.8235], ["O", 0.9771, 0.3919, 0.3704], ["O", 0.8412, 0.4573, 0.4873], ["O", 0.0144, 0.5254, 0.497], ["Ca", 0.3306, 0.517, 0.1902], ["Ca", 0.1813, 0.575, 0.4336], ["B", 0.7652, 0.613, 0.1555], ["B", 0.2839, 0.9082, 0.4959], ["O", 0.6881, 0.2642, 0.7018], ["O", 0.3006, 0.5798, 0.5788], ["Ca", 0.0912, 0.0994, 0.436], ["O", 0.6261, 0.5407, 0.7603], ["B", 0.1795, 0.9268, 0.7947], ["O", 0.8662, 0.0944, 0.1593], ["B", 0.6054, 0.1632, 0.136], ["B", 0.8249, 0.3113, 0.9091], ["B", 0.9271, 0.1292, 0.2409], ["B", 0.8224, 0.7752, 0.0446], ["O", 0.1434, 0.2552, 0.8912], ["O", 0.2891, 0.3493, 0.8233], ["O", 0.1809, 0.231, 0.5187], ["O", 0.0848, 0.7187, 0.4048], ["O", 0.8392, 0.7109, 0.9521], ["B", 0.2485, 0.2548, 0.8549], ["O", 0.4019, 0.5936, 0.0246], ["Ca", 0.8998, 0.5261, 0.9641], ["O", 0.907, 0.7686, 0.354], ["B", 0.4071, 0.1577, 0.7988], ["B", 0.8077, 0.7178, 0.8471], ["Ca", 0.9174, 0.9595, 0.6846]]}, "structure_after_r2scan": {"lattice_angstrom": [[12.728, 0.392, -0.19], [0.392, 11.827, -0.212], [-0.19, -0.212, 11.995]], "sites_fractional": [["B", 0.5552, 0.0248, 0.5068], ["O", 0.5769, 0.983, 0.4039], ["O", 0.5322, 0.1274, 0.1818], ["Ca", 0.1584, 0.5634, 0.7224], ["B", 0.9726, 0.6911, 0.3363], ["B", 0.3, 0.2292, 0.1159], ["O", 0.6556, 0.0867, 0.0656], ["B", 0.7143, 0.0886, 0.5539], ["O", 0.4267, 0.2334, 0.7648], ["O", 0.5035, 0.9784, 0.5902], ["O", 0.025, 0.0661, 0.306], ["O", 0.7648, 0.6845, 0.432], ["B", 0.9355, 0.3027, 0.3949], ["O", 0.7354, 0.0141, 0.6291], ["B", 0.1902, 0.3004, 0.5803], ["O", 0.5559, 0.784, 0.408], ["B", 0.3562, 0.5884, 0.5338], ["O", 0.9486, 0.2156, 0.4773], ["O", 0.0411, 0.7157, 0.6784], ["O", 0.7769, 0.6072, 0.7882], ["O", 0.3136, 0.4353, 0.3693], ["B", 0.7487, 0.2848, 0.7872], ["Ca", 0.5474, 0.875, 0.8779], ["O", 0.6843, 0.989, 0.8602], ["O", 0.3303, 0.3277, 0.1297], ["O", 0.1844, 0.4069, 0.5875], ["O", 0.9115, 0.3195, 0.988], ["O", 0.7003, 0.64, 0.6016], ["Ca", 0.9391, 0.9257, 0.2184], ["B", 0.1748, 0.8342, 0.1265], ["O", 0.4882, 0.554, 0.2478], ["O", 0.8207, 0.3416, 0.3771], ["Ca", 0.6353, 0.2428, 0.3741], ["B", 0.0679, 0.1779, 0.9156], ["B", 0.9733, 0.6593, 0.6177], ["O", 0.6668, 0.4154, 0.4659], ["B", 0.7906, 0.7762, 0.3692], ["B", 0.11, 0.5499, 0.9813], ["O", 0.4099, 0.4285, 0.7206], ["O", 0.013, 0.0983, 0.9292], ["B", 0.5539, 0.0458, 0.0928], ["O", 0.7183, 0.7985, 0.815], ["O", 0.2405, 0.9156, 0.8259], ["B", 0.9414, 0.4685, 0.5224], ["B", 0.5673, 0.5752, 0.1828], ["B", 0.0615, 0.5794, 0.1846], ["O", 0.4974, 0.7045, 0.9156], ["O", 0.2148, 0.5644, 0.0101], ["B", 0.3708, 0.3413, 0.7642], ["O", 0.0853, 0.8273, 0.1656], ["B", 0.7824, 0.6757, 0.5456], ["O", 0.4486, 0.0452, 0.8289], ["B", 0.6949, 0.5926, 0.7068], ["O", 0.7173, 0.8613, 0.3488], ["O", 0.6711, 0.5709, 0.2276], ["O", 0.2675, 0.1324, 0.0956], ["O", 0.8348, 0.8721, 0.0704], ["Ca", 0.5569, 0.393, 0.6178], ["O", 0.288, 0.1523, 0.8585], ["B", 0.4837, 0.6363, 0.9988], ["O", 0.4988, 0.9677, 0.0454], ["B", 0.7722, 0.4076, 0.4598], ["O", 0.9344, 0.0291, 0.5315], ["O", 0.4922, 0.812, 0.6981], ["O", 0.1187, 0.961, 0.6621], ["B", 0.6123, 0.8673, 0.3857], ["B", 0.392, 0.3746, 0.4027], ["O", 0.291, 0.6186, 0.8381], ["B", 0.2971, 0.5936, 0.9442], ["B", 0.7589, 0.9091, 0.8287], ["O", 0.0695, 0.5325, 0.8791], ["O", 0.3712, 0.8462, 0.5488], ["Ca", 0.8327, 0.0464, 0.9845], ["O", 0.4709, 0.3166, 0.4402], ["O", 0.7787, 0.2117, 0.8792], ["O", 0.678, 0.2534, 0.1946], ["O", 0.4548, 0.5663, 0.5337], ["O", 0.7772, 0.145, 0.4852], ["O", 0.2396, 0.9448, 0.4193], ["O", 0.9721, 0.2645, 0.2865], ["O", 0.8726, 0.7116, 0.5954], ["O", 0.152, 0.5501, 0.2376], ["O", 0.6017, 0.1278, 0.5352], ["Ca", 0.3213, 0.9817, 0.9886], ["B", 0.4622, 0.8742, 0.6143], ["O", 0.5636, 0.6085, 0.0738], ["Ca", 0.6004, 0.1018, 0.7411], ["B", 0.8886, 0.1262, 0.4986], ["Ca", 0.8362, 0.3256, 0.1646], ["O", 0.8254, 0.365, 0.8084], ["O", 0.8022, 0.505, 0.0984], ["O", 0.7647, 0.706, 0.1373], ["Ca", 0.5904, 0.601, 0.4084], ["Ca", 0.4481, 0.6296, 0.7501], ["O", 0.9738, 0.6321, 0.2346], ["O", 0.2636, 0.8401, 0.085], ["O", 0.0413, 0.5548, 0.0702], ["O", 0.8613, 0.9235, 0.8243], ["O", 0.9914, 0.4031, 0.4418], ["O", 0.8353, 0.4652, 0.5369], ["O", 0.9963, 0.5427, 0.5894], ["Ca", 0.3203, 0.512, 0.1797], ["Ca", 0.1429, 0.5196, 0.4237], ["B", 0.7496, 0.5919, 0.1486], ["B", 0.3064, 0.897, 0.4804], ["O", 0.6718, 0.2735, 0.7148], ["O", 0.2612, 0.6159, 0.5504], ["Ca", 0.0996, 0.0639, 0.4802], ["O", 0.6118, 0.5373, 0.7277], ["B", 0.1804, 0.9371, 0.7441], ["O", 0.9018, 0.1226, 0.1619], ["B", 0.6286, 0.1682, 0.1499], ["B", 0.8502, 0.2969, 0.9029], ["B", 0.9691, 0.1471, 0.2501], ["B", 0.8099, 0.7655, 0.0568], ["O", 0.1276, 0.2585, 0.8901], ["O", 0.2695, 0.3461, 0.8118], ["O", 0.1987, 0.1945, 0.5731], ["O", 0.0335, 0.6748, 0.4239], ["O", 0.827, 0.7013, 0.9535], ["B", 0.2305, 0.2529, 0.8529], ["O", 0.3893, 0.5847, 0.0123], ["Ca", 0.9, 0.5138, 0.9409], ["O", 0.8907, 0.783, 0.3354], ["B", 0.39, 0.1393, 0.8157], ["B", 0.7752, 0.7056, 0.8522], ["Ca", 0.9427, 0.8983, 0.6642]]}, "run_times": ["r²SCAN and HSE06 on the channel's crystal in our DFT code (8 atoms): 8 s on 16 vCPUs (Intel Xeon).", "melt, quench and vibrations of the glass with PET-MAD, 6 runs (127 atoms): 3,410 to 4,682 s each on 4 vCPUs (AMD EPYC).", "r²SCAN relaxation of the glass in our DFT code, 6 runs (127 atoms): 253 to 1,077 s each on 16 vCPUs (AMD EPYC, Intel Xeon).", "levels of the glass in our DFT code, once with HSE06 and twice with dielectric-dependent PBE0, 6 runs (127 atoms): 277 to 637 s each on 16 vCPUs (AMD EPYC, Intel Xeon).", "melt and quench of the insulator on the channel with PET-MAD, 10 runs (295 atoms): 788 to 1,996 s each on 16 vCPUs (AMD EPYC, Intel Xeon).", "r²SCAN relaxation of the stack in our DFT code, 10 runs (391 atoms): 202 to 588 s each on 16 vCPUs (AMD EPYC, Intel Xeon)."]}